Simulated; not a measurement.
{"formula": "V5Ge3B", "space_group": "P6_3/mcm", "property": "phonon-limited electrical resistivity", "method": {"name": "An attempt at harmonic phonons and their coupling to each spin's electrons by linear response in PBEsol, without spin–orbit coupling", "program": "dft", "known_error": "It leaves out magnons and disorder of the spins, and in our tests it gave 0.24 to 0.79 times the measured resistivities of seven magnets that are ordered at 300 K, and Fe's current a polarisation of 21%, against 77% measured in a film (arXiv:2412.20531)."}, "notes": ["It's in PBEsol since we don't run r²SCAN's linear response on magnets."], "caution": "The crystal's structure or ground state is in some doubt; see the notes after the results.", "structure": {"cell": {"a": 7.344, "c": 4.902}, "sites": [["V", "4d", "1/3", "2/3", 0], ["V", "6g", 0.2416, 0, 0.25], ["Ge", "6g", 0.5997, 0, 0.25], ["B", "2b", 0, 0, 0]], "relaxed_in": "r²SCAN", "starting_structure": "a calculated one from the Materials Project"}, "values": {"resistivity_300K_microohm_cm": null}, "ground_state": {"method": "r²SCAN", "program": "dft", "energy_above_hull_meV_per_atom": 9, "magnetic_order": "antiferromagnetic"}, "notes_on_the_results": {"notes": ["No value is given. PBEsol loses its moments, so the response would be of another state than the ground state's. Either state may be the real one.", "The remaining notes are on the crystal's structure and ground state.", "DFT often gives a metal weak moments that the real one lacks, so this one's may not be real."]}, "run_times": {"this_property": ["PBEsol single point (18 atoms, 45 k-points, spin-polarised): 21 s on 4 vCPUs (Intel Xeon Platinum 8488C).", "PBEsol relaxation, 2 runs (18 atoms): 11 s (200 k-points, 6 steps) and 12 s (490 k-points, 3 steps) on 16 vCPUs (AMD EPYC).", "PBEsol single point (18 atoms, 490 k-points, spin-polarised): 41 s on 16 vCPUs (AMD EPYC).", "Together these used 18 vCPU-minutes."]}}